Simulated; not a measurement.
{"formula": "CaLa2Cu2Al7", "space_group": "R-3m", "property": "plasma frequency and Fermi velocity", "method": {"name": "r²SCAN", "program": "The DFT code and BoltzTraP2 26.3.1", "known_error": "In our tests on 28 metals, its plasma frequencies missed the measured ones by 13% in the median and were mostly too high, most of all in the magnets Fe and FeSn, at 1.7 and 2.6 times the measured."}, "notes": ["BoltzTraP2 interpolated the bands from 266 irreducible k-points. The sums over the Fermi surface are at 300 K, without spin–orbit coupling. The plasma frequency is Drude's, unscreened. All electrons are taken to have one mean free path λ, which isn't calculated. Correlations that make electrons heavier are left out."], "structure": {"cell": {"a": 5.618, "c": 25.997}, "sites": [["Ca", "3a", 0, 0, 0], ["La", "6c", 0, 0, 0.1432], ["Cu", "6c", 0, 0, 0.3354], ["Al", "3b", 0, 0, 0.5], ["Al", "18h", 0.1642, 0.8358, 0.2579]], "relaxed_in": "r²SCAN", "starting_structure": "a calculated one from the Open Quantum Materials Database"}, "values": {"plasma_frequency_eV": 4.13, "rms_fermi_velocity_1e5_m_per_s": 5.72, "resistivity_times_mean_free_path_1e-16_ohm_m2": 17.4, "lowest_plasma_frequency_eV": 3.62, "highest_plasma_frequency_eV": 4.36, "resistivity_times_mean_free_path_along_best_axis_1e-16_ohm_m2": 15.3, "resistivity_times_mean_free_path_along_worst_axis_1e-16_ohm_m2": 24.2}, "ground_state": {"method": "r²SCAN", "program": "dft", "energy_above_hull_meV_per_atom": 32, "magnetic_order": "none"}, "notes_on_the_results": {"notes": ["The plasma frequency is 4.36 eV in the ab plane and 3.62 along c, with a root mean square of 4.13. On their own k-mesh, these sums have 0.39 states per eV and atom at the Fermi level.", "The resistivity times λ is 15.3 × 10⁻¹⁶ Ω m² in the ab plane and 24.2 along c, with a harmonic mean of 17.4."]}, "run_times": {"this_property": ["r²SCAN single point with band energies (12 atoms, 196 k-points, bands at 42 k-points): 16 s on 4 vCPUs (AMD EPYC).", "r²SCAN single point with band energies, 4 runs (12 atoms, 196 k-points): from 8 s (bands at 98 k-points) to 18 s (bands at 320 k-points) on 16 vCPUs (AMD EPYC), summing to 58 s.", "BoltzTraP2, band interpolation and Boltzmann transport, 3 runs (12 atoms, 6 bands): from 4 s (42 irreducible k-points) to 6 s (266 irreducible k-points) on 4 vCPUs (AMD EPYC), summing to 15 s.", "Together these used 18 vCPU-minutes."]}}